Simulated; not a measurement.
{"formula": "AgZnSb", "space_group": "Aem2", "property": "Bader charges", "method": {"name": "r²SCAN, with Bader's analysis of the density", "program": "our DFT code", "known_error": "In our tests on over 100 crystals, our DFT code's and VASP's mean charges of an element differed by 0.01 e in the median, and by about 0.3 e at most, in perchlorates, where our DFT code's match a calculation with all the electrons."}, "notes": ["A Bader charge is not an oxidation state: in a salt it's usually smaller, and in an alloy it also counts how the atoms share the space.", "Our own script averages the atoms' charges, and gives any maximum of the density on a bond between two like atoms of a non-metal or metalloid to those atoms.", "Electrons between the atoms, as in an electride, count as an atom's unless the density has a maximum there.", "The values leave out spin–orbit coupling."], "values": {"mean_charges_e": {"Ag": -0.02, "Zn": 0.32, "Sb": -0.3}, "mean_basin_volumes_Å3": {"Ag": 23.3, "Zn": 16.2, "Sb": 29.9}}, "structure": {"cell": {"a": 7.609, "b": 4.824, "c": 7.571}, "sites": [["Ag", "4c", 0.0912, 0.25, 0], ["Zn", "4c", 0.4046, 0.25, 0.1539], ["Sb", "4c", 0.2847, 0.25, 0.478]], "relaxed_in": "r²SCAN", "starting_structure": "a calculated one from the Alexandria database"}, "ground_state": {"method": "r²SCAN", "program": "our DFT code", "energy_above_hull_meV_per_atom": 76, "magnetic_order": "none"}, "run_times": {"this_property": ["Our DFT code, r²SCAN single point with Bader charges (6 atoms, 640 k-points): 33 s on 4 vCPUs (AMD EPYC)."]}}